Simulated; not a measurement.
{"material": "amorphous Co₆₂B₂₉C₉", "nominal_atomic_percent": {"B": 29.0, "C": 9.0, "Co": 62.0}, "how_its_cells_were_made": "The learned potential PET-OMat-S 1.0 cooled 4 melts of about 100 atoms (starting temperature 2300 to 2400 K) at 64 to 66 K/ps, with its pressure corrected to DFT's, to 45% of their starting temperature, and then to 300 K in a few ps. VASP, in r²SCAN at one k-point, with collinear spin from a ferromagnetic start, then relaxed each glass's atoms and volume at 0 K. So fast a quench leaves more disorder than a real glass has, and the composition may really crystallise or unmix.", "cell": "Number 1 of 4. One cell's values scatter about the glass's.", "atoms_in_the_cell": {"B": 29, "C": 9, "Co": 61}, "structure": {"method": "A learned potential's quench, relaxed in r²SCAN by VASP.", "cubic_cell_side_angstrom": 9.517, "positions_angstrom": {"B": [[1.88, 7.83, 3.3], [0.26, 2.82, 5.49], [1.22, 1.01, 8.65], [2.04, 9.26, 0.2], [2.15, 2.41, 8.1], [3.09, 4.63, 3.35], [1.43, 1.96, 1.89], [5.25, 0.27, 8.06], [6.6, 5.6, 1.63], [7.93, 0.93, 3.58], [7.65, 8.84, 7.3], [6.08, 3.42, 4.4], [6.58, 8.87, 5.87], [9.22, 8.28, 6.83], [9.46, 3.48, 3.89], [4.43, 0.75, 3.45], [8.62, 2.14, 6.62], [3.28, 8.11, 5.34], [4.59, 6.21, 1.9], [6.33, 4.09, 8.46], [0.26, 5.64, 1.67], [2.25, 3.89, 9.01], [4.45, 5.98, 3.69], [4.88, 2.8, 1.44], [4.81, 1.78, 7.09], [1.75, 6.9, 8.64], [2.58, 9.21, 6.51], [9.0, 3.99, 1.05], [8.01, 1.65, 0.3]], "C": [[1.38, 9.28, 3.78], [8.82, 8.46, 1.25], [5.96, 8.48, 2.31], [1.18, 5.77, 5.53], [4.78, 6.83, 8.87], [9.07, 4.86, 8.08], [8.03, 6.37, 3.88], [3.55, 0.15, 0.44], [6.38, 6.39, 6.33]], "Co": [[6.08, 3.41, 6.56], [2.45, 0.16, 2.22], [3.48, 7.56, 7.45], [5.32, 5.09, 0.26], [8.27, 6.89, 1.93], [1.74, 4.04, 4.76], [7.48, 5.28, 7.25], [8.08, 3.11, 8.35], [4.06, 8.07, 3.24], [8.5, 0.24, 5.48], [1.27, 8.62, 7.94], [5.01, 5.49, 7.36], [6.04, 7.4, 0.72], [3.36, 4.23, 1.29], [0.38, 6.36, 7.14], [0.72, 3.64, 7.25], [8.75, 2.26, 2.17], [4.0, 3.43, 8.2], [0.74, 2.71, 0.14], [6.22, 6.85, 3.15], [3.04, 2.62, 6.17], [7.88, 5.31, 0.09], [0.97, 7.6, 0.92], [3.56, 7.79, 0.66], [4.29, 4.4, 5.07], [8.84, 0.76, 8.06], [2.64, 5.14, 6.8], [6.74, 1.16, 6.89], [0.85, 5.25, 9.37], [0.43, 6.28, 3.64], [5.34, 4.39, 2.74], [0.78, 1.58, 3.91], [6.91, 3.37, 1.07], [5.98, 7.73, 7.63], [3.13, 2.01, 0.61], [9.03, 4.85, 5.37], [2.47, 6.2, 2.13], [3.28, 0.71, 8.09], [1.15, 8.22, 5.4], [3.21, 5.69, 9.01], [2.69, 6.37, 4.6], [2.86, 0.49, 4.68], [6.22, 9.34, 4.01], [8.51, 7.71, 8.89], [1.13, 3.95, 2.38], [1.18, 1.23, 6.54], [4.96, 0.35, 1.54], [9.18, 8.8, 3.28], [3.4, 2.58, 3.12], [6.66, 5.24, 4.88], [7.43, 0.11, 1.8], [5.74, 2.09, 9.06], [7.88, 2.55, 4.71], [4.98, 1.88, 5.02], [0.25, 0.46, 0.84], [6.83, 9.49, 9.11], [7.87, 7.32, 5.54], [8.14, 4.65, 2.89], [4.68, 9.37, 6.21], [6.14, 2.03, 2.91], [5.0, 7.08, 5.34]]}}, "density": {"method": "The volume that VASP's r²SCAN gave after the learned potential's quench.", "known_error": "Against 31 measured amorphous metals it was 3% high on average, and its root-mean-square error in a change was 9%.", "g_per_cm3": 7.74}}